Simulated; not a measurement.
{"formula": "Ca2Ag4Ga3Sn", "space_group": "P-4m2", "property": "orbital make-up of the electronic states", "method": {"name": "r²SCAN, with Löwdin's projections of the states", "program": "our DFT code", "known_error": "In our tests on 61 crystals, our DFT code and VASP agreed within 0.05 eV on a centre and 1 point on a share nine times in ten, but another choice of orbitals often changes a share by 10 to 60% of itself, and typically moves a centre by 0.1 eV, or by 0.3 for an early metal's d and 0.7 for a metal's p."}, "notes": ["Our DFT code projects the states on free atoms' orbitals, made orthogonal by Löwdin's method, and our own script averages over energy, so counts and shares are approximate.", "A shell's centre is the mean energy of the middle 80% of its filled states, over all its element's atoms, and its marks are the means around their 10% and 90% points. Its count includes its share of the bonds, so a formally empty shell has one too.", "Energies are from the Fermi level, and states are counted down to −12 eV, or −17 for Ga 4s, Ga 4p, Sn 5s and Sn 5p. A shell may have gaps between its marks, so its centre is a mean and needn't be a level. Weight in a distant band can pull a mark far out, and the centre too.", "Densities of states are of both spins, and are converged to about 5%, except beside narrow peaks and in dips. Those at the Fermi level are averaged over about 0.1 eV, so beside a steep edge they take in its tail.", "The rest of the states lies in shells that aren't named, such as most elements' outer s, or in no orbital, as between the atoms. Most metals' empty p shells aren't projected on, so their neighbours' counts and shares take in part of that weight.", "The empty d shell of Ca is projected on for the shares, and not for the counts.", "The d shell of Ca is wide enough to take in part of the neighbours' states, so its weight at the Fermi level can be too high.", "These states are calculated without spin–orbit coupling, which would split Sn 5p.", "The remaining notes are on the crystal's structure and ground state.", "r²SCAN puts grey tin, the reference for Sn, about 0.1 eV per atom too far below white tin, the metal (against the real difference in Mehl et al., arXiv:2010.07168). So a metal's formation energy can be about 0.1 eV too high for each Sn atom, as our fit to measured intermetallics also finds, with a wide scatter. That changes its energy above the hull only where elemental Sn is a competing phase."], "structure": {"cell": {"a": 4.42, "c": 11.019}, "sites": [["Ca", "2g", 0, 0.5, 0.2402], ["Ag", "1a", 0, 0, 0], ["Ag", "1b", 0.5, 0.5, 0], ["Ag", "2g", 0, 0.5, 0.6492], ["Ga", "1c", 0.5, 0.5, 0.5], ["Ga", "2g", 0, 0.5, 0.877], ["Sn", "1d", 0, 0, 0.5]], "relaxed_in": "r²SCAN", "starting_structure": "a calculated one from the Alexandria database"}, "values": {"filled_shells": {"Ag 4d": {"electrons_per_atom": 9.7, "centre_eV": -5.39, "lower_mark_eV": -6.2, "upper_mark_eV": -4.5}, "Ga 4s": {"electrons_per_atom": 1.5, "centre_eV": -6.34, "lower_mark_eV": -8.5, "upper_mark_eV": -1.8}, "Ga 4p": {"electrons_per_atom": 2.7, "centre_eV": -2.53, "lower_mark_eV": -6.2, "upper_mark_eV": -0.3}, "Sn 5s": {"electrons_per_atom": 1.5, "centre_eV": -7.44, "lower_mark_eV": -9.7, "upper_mark_eV": -2.3}, "Sn 5p": {"electrons_per_atom": 3.1, "centre_eV": -3.0, "lower_mark_eV": -6.7, "upper_mark_eV": -0.6}}, "states_at_the_fermi_level_per_eV_per_atom": 0.43, "mean_states_per_eV_per_atom_in_ranges_from_the_fermi_level": {"−1.5 to 0 eV": 0.4, "−0.3 to 0 eV": 0.43, "0 to 0.3 eV": 0.43, "0 to 1.5 eV": 0.37}, "shares_at_the_fermi_level_percent": {"Ga 4p": 46, "Ca 3d": 21, "Sn 5p": 10, "Ag 4d": 7, "Ga 4s": 4, "Sn 5s": 2, "the rest": 11}, "states_at_the_fermi_level_per_eV_per_atom_of_its_element": {"Ca 3d": 0.45, "Ag 4d": 0.076, "Ga 4s": 0.063, "Ga 4p": 0.65, "Sn 5s": 0.065, "Sn 5p": 0.42}}, "ground_state": {"method": "r²SCAN", "program": "our DFT code", "energy_above_hull_meV_per_atom": 98, "magnetic_order": "none"}, "notes_on_the_results": {"notes": ["Within 1.5 eV of the Fermi level the density of states, per eV and atom and averaged over about 0.1 eV, is highest (0.45) at −0.35 eV. Within 1.5 eV of the Fermi level it is lowest (0.33) at +1.30 eV."]}, "run_times": {"this_property": ["Our DFT code, r²SCAN single point with density of states, 2 runs (10 atoms, 256 k-points, 1,350-point k-mesh for the density of states): 34 to 35 s each on 16 vCPUs (AMD EPYC).", "Of these, the runs added for the analysis of the shells (methods run: r²SCAN) used 9.3 vCPU-minutes.", "Of these, the runs added for the analysis of the Fermi level (methods run: r²SCAN) used 9.1 vCPU-minutes.", "A calculation may also rest on runs that weren't added for it."]}}